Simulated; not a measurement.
{"formula": "Sc3Zn8", "space_group": "Immm", "property": "plasma frequency and Fermi velocity", "method": {"name": "r²SCAN", "program": "The DFT code and BoltzTraP2 26.3.1", "known_error": "In our tests on 28 metals, its plasma frequencies missed the measured ones by 13% in the median and were mostly too high, most of all in the magnets Fe and FeSn, at 1.7 and 2.6 times the measured."}, "notes": ["BoltzTraP2 interpolated the bands from 11411 irreducible k-points. The sums over the Fermi surface are at 300 K, without spin–orbit coupling. The plasma frequency is Drude's, unscreened. All electrons are taken to have one mean free path λ, which isn't calculated. Correlations that make electrons heavier are left out."], "values": {"plasma_frequency_eV": 4.88, "rms_fermi_velocity_1e5_m_per_s": 5.66, "resistivity_times_mean_free_path_1e-16_ohm_m2": 12.7, "lowest_plasma_frequency_eV": 3.42, "highest_plasma_frequency_eV": 6.36, "resistivity_times_mean_free_path_along_best_axis_1e-16_ohm_m2": 8.31, "resistivity_times_mean_free_path_along_worst_axis_1e-16_ohm_m2": 23.8}, "structure": {"cell": {"a": 3.2, "b": 4.284, "c": 26.579}, "sites": [["Sc", "2a", 0, 0, 0], ["Sc", "4j", 0.5, 0, 0.3584], ["Zn", "4i", 0, 0, 0.2625], ["Zn", "4i", 0, 0, 0.453], ["Zn", "4j", 0.5, 0, 0.0929], ["Zn", "4j", 0.5, 0, 0.1852]], "relaxed_in": "r²SCAN", "starting_structure": "a calculated one from the Alexandria database"}, "ground_state": {"method": "r²SCAN", "program": "dft", "energy_above_hull_meV_per_atom": 20, "magnetic_order": "none"}, "notes_on_the_results": {"notes": ["The plasma frequency is 6.36 eV along a, 4.38 along b and 3.42 along c, with a root mean square of 4.88. On their own k-mesh, these sums have 0.47 states per eV and atom at the Fermi level.", "The resistivity times λ is 8.31 × 10⁻¹⁶ Ω m² along a, 13.4 along b and 23.8 along c, with a harmonic mean of 12.7."]}, "run_times": {"this_property": ["r²SCAN single point with band energies, 18 runs (11 atoms, 288 k-points): from 12 s (bands at 107 k-points) to 51 s (bands at 1,901 k-points) on 16 vCPUs (AMD EPYC), summing to 9.2 min.", "BoltzTraP2, band interpolation and Boltzmann transport, 4 runs (11 atoms, 9 bands): from 8 s (107 irreducible k-points) to 16 s (1,371 irreducible k-points) on 4 vCPUs (AMD EPYC), summing to 42 s.", "BoltzTraP2, band interpolation and Boltzmann transport, 2 runs (11 atoms, 9 bands): 53 s (4,096 irreducible k-points) and 11 min (11,411 irreducible k-points) on 32 vCPUs.", "Together these used 8.6 vCPU-hours."]}}